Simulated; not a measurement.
{"formula": "Al(TeO3)F", "space_group": "P2_1/c", "property": "electric field gradients and quadrupole couplings", "method": {"name": "r²SCAN", "program": "dft", "known_error": "In our tests on 74 crystals, 83 quadrupole couplings of various elements lay typically 10% from the measured ones, and within 25% four times in five, though small ones can be far off."}, "notes": ["The gradients are for atoms at rest. Vzz is the tensor's principal value of largest size. A coupling is the size of eQVzz/h, for the isotope's tabulated quadrupole moment Q (Stone, IAEA, INDC(NDS)-0833, 2021). A site's number counts its element's sites in the structure's order.", "Spin–orbit coupling is left out, which can move the gradients at and beside Te. In our tests it moved some heavy elements' by next to nothing, and Bi's in Bi₂Se₃ by over half.", "The remaining notes are on the crystal's structure and ground state.", "The gap in r²SCAN is typically 20 to 30% too narrow, by our tests.", "With spin–orbit coupling a gap in r²SCAN is usually too narrow, so it needn't be nearer the real one than the gap without."], "structure": {"cell": {"a": 5.051, "b": 4.874, "c": 12.365, "beta": 106.39}, "sites": [["Al", "4e", 0.1043, 0.2466, 0.0669], ["Te", "4e", 0.3225, 0.1925, 0.8316], ["O", "4e", 0.0752, 0.0758, 0.696], ["O", "4e", 0.1102, 0.0627, 0.9296], ["O", "4e", 0.4507, 0.1245, 0.1504], ["F", "4e", 0.226, 0.5596, 0.0105]], "relaxed_in": "r²SCAN", "starting_structure": "a guess, made by putting other elements into another crystal's structure, and relaxing or resizing it with learned potentials"}, "values": {"sites": {"Al": {"Vzz_1e21_V_per_m2": -1.01, "asymmetry": 0.38, "Vzz_axis": "towards a neighbouring O", "isotope": "27Al", "quadrupole_coupling_size_MHz": 3.58, "highest_NQR_line_MHz": 1.04}, "Te": {"Vzz_1e21_V_per_m2": -47.4, "asymmetry": 0.33}, "O1": {"Vzz_1e21_V_per_m2": 11.1, "asymmetry": 0.45, "isotope": "17O", "quadrupole_coupling_size_MHz": 6.85, "highest_NQR_line_MHz": 1.98}, "O2": {"Vzz_1e21_V_per_m2": 9.86, "asymmetry": 0.69, "isotope": "17O", "quadrupole_coupling_size_MHz": 6.11, "highest_NQR_line_MHz": 1.7}, "O3": {"Vzz_1e21_V_per_m2": 10.3, "asymmetry": 0.26, "isotope": "17O", "quadrupole_coupling_size_MHz": 6.39, "highest_NQR_line_MHz": 1.89}, "F": {"Vzz_1e21_V_per_m2": 6.2, "asymmetry": 0.75}}}, "ground_state": {"method": "r²SCAN", "program": "dft", "energy_above_hull_meV_per_atom": 0, "magnetic_order": "none"}, "notes_on_the_results": {"notes": ["By Löwdin's projections, Al's p orbital along the axis of Vzz holds 0.43 electrons, and the two across it 0.41 each on average. These counts move charge from anions to cations, so they compare only between sites with like neighbours, and to about 0.03 electron. In our tests an imbalance of under 0.2 electron followed the gradient poorly."]}, "run_times": {"this_property": ["r²SCAN single point with electric field gradients (24 atoms, 120 k-points): 7 s on 16 vCPUs (AMD EPYC).", "r²SCAN single point (24 atoms, 120 k-points): 10 s on 16 vCPUs (AMD EPYC).", "Together these used 4.5 vCPU-minutes."]}}